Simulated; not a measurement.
{"formula": "CsSiB3O7", "space_group": "Pna2_1", "property": "spin–orbit splittings at the band edges", "method": {"name": "r²SCAN with spin–orbit coupling", "program": "dft", "known_error": "In our tests on 11 semiconductors with no atom heavier than tellurium, r²SCAN's split-off energies were typically 5% under the measured ones (in Carrier and Wei, arXiv:cond-mat/0403409), while its gaps are usually too narrow, and its spin splittings have had only one test against measurement (Sakano et al., arXiv:1205.3005)."}, "notes": ["The bands, and so the gap, were made self-consistent with spin–orbit coupling, with no atom moved.", "The remaining notes are on the crystal's structure and ground state.", "The gap in r²SCAN is typically 20 to 30% too narrow, by our tests."], "structure": {"cell": {"a": 9.286, "b": 10.051, "c": 6.953}, "sites": [["Cs", "4a", 0.0094, 0.181, 0], ["Si", "4a", 0.2347, 0.3874, 0.4859], ["B", "4a", 0.0423, 0.7084, 0.9571], ["B", "4a", 0.1608, 0.5527, 0.1867], ["B", "4a", 0.178, 0.5068, 0.8496], ["O", "4a", 0.0811, 0.6615, 0.151], ["O", "4a", 0.0953, 0.6127, 0.8083], ["O", "4a", 0.1073, 0.8385, 0.9222], ["O", "4a", 0.1133, 0.2777, 0.441], ["O", "4a", 0.2009, 0.5272, 0.3727], ["O", "4a", 0.2073, 0.47, 0.0395], ["O", "4a", 0.2407, 0.4266, 0.7144]], "relaxed_in": "r²SCAN", "starting_structure": "a measured one from the Crystallography Open Database"}, "values": {"r²SCAN_gap_without_the_coupling_eV": 6.22, "r²SCAN_gap_with_the_coupling_eV": 6.22, "valence_top_at": "Γ", "conduction_bottom_at": "Γ", "valence_spin_splitting_meV": 0, "valence_spin_splitting_coefficient_α_eV_Å": "under 0.05", "conduction_spin_splitting_meV": 0, "conduction_spin_splitting_coefficient_α_eV_Å": "under 0.05"}, "ground_state": {"method": "r²SCAN", "program": "dft", "energy_above_hull_meV_per_atom": 0, "magnetic_order": "none"}, "notes_on_the_results": {"notes": ["Without the coupling, neither edge is a threefold level that lies clear of the other bands, so no split-off energy is given.", "Spins at the valence edge: the band's two branches lie within 1 meV of each other. Near Γ they have no splitting that is linear in k, or one with a coefficient under 0.05 eV Å. The fit gives about 0.008, which is too small to be resolved here.", "Spins at the conduction edge: the band's two branches lie within 1 meV of each other. Near Γ they have no splitting that is linear in k, or one with a coefficient under 0.05 eV Å. The fit gives about 0.009, which is too small to be resolved here."]}, "run_times": {"this_property": ["r²SCAN+SOC single point with band energies (48 atoms, 16 k-points, with a search for the band edges over many further k-points): 3.5 min on 16 vCPUs (AMD EPYC)."]}}